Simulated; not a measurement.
{"formula": "RaEuHfSnO6", "space_group": "F-43m", "property": "electric field gradients and quadrupole couplings", "method": {"name": "r²SCAN", "program": "dft", "known_error": "In our tests on 74 crystals, none a known magnet or with a U, 83 quadrupole couplings lay typically 10% from the measured ones, but small ones can be far off, and in four salts with nearly degenerate d orbitals Fe's Mössbauer splittings were mostly 1.6 to 3 times too large."}, "notes": ["The gradients are for atoms at rest. Vzz is the tensor's principal value of largest size. A coupling is the size of eQVzz/h, for the isotope's tabulated quadrupole moment Q (Stone, IAEA, INDC(NDS)-0833, 2021).", "Spin–orbit coupling is left out, which can move the gradients at and beside Eu, Hf and Sn. In our tests it moved some heavy elements' by next to nothing, and Bi's in Bi₂Se₃ by over half.", "The gradients are those of the magnetic state, whose order, uneven filling of the orbitals or slight distortion can give a site a gradient or an asymmetry that the structure's symmetry forbids. Where it makes a site's atoms differ, the largest is given. An NQR line leaves out the hyperfine field of that order, which would split it.", "The remaining notes are on the crystal's structure and ground state.", "Nearly all the compounds of Ra from which the hull is built are copies of like elements' compounds, so a missing competing phase is likelier than usual.", "r²SCAN can make the volume of a compound of divalent Eu 5% too small.", "Going by its formulas, the lowest mixture of competing phases holds more trivalent Eu than the crystal does. r²SCAN binds that ion too weakly, and so puts the crystal too low against that mixture, by up to about 50 meV per atom.", "r²SCAN puts europium's filled 4f states too high, so the real gap may be much wider than r²SCAN's.", "With spin–orbit coupling a gap in r²SCAN is usually too narrow, so it needn't be nearer the real one than the gap without.", "r²SCAN can choose the wrong magnetic order, or give one to a crystal that really has none."], "values": {"sites": {"Ra": {"Vzz_1e21_V_per_m2": 0.0}, "Eu": {"Vzz_1e21_V_per_m2": 0.0}, "Hf": {"Vzz_1e21_V_per_m2": 0.0}, "Sn": {"Vzz_1e21_V_per_m2": 0.0}, "O": {"Vzz_1e21_V_per_m2": 4.94, "asymmetry": 0.56, "Vzz_axis": "along ⟨100⟩ (along its bonds to Hf and Sn)", "isotope": "17O", "quadrupole_coupling_size_MHz": 3.06, "highest_NQR_line_MHz": 0.87}}}, "structure": {"cell": {"a": 8.286}, "sites": [["Ra", "4a", 0, 0, 0], ["Eu", "4b", 0.5, 0.5, 0.5], ["Hf", "4c", 0.25, 0.25, 0.25], ["Sn", "4d", 0.75, 0.75, 0.75], ["O", "24g", 0.5007, 0.25, 0.25]], "relaxed_in": "r²SCAN", "starting_structure": "a guess, made by putting other elements into another crystal's structure, with its cell estimated from like compounds, by learned potentials and a fit to DFT's volumes"}, "ground_state": {"method": "r²SCAN", "program": "dft", "energy_above_hull_meV_per_atom": 63, "magnetic_order": "ferromagnetic"}, "notes_on_the_results": {"notes": ["By Löwdin's projections, O's p orbital along the axis of Vzz holds 1.59 electrons, and the two across it 1.72 each on average. These counts move charge from anions to cations, so they compare only between sites with like neighbours, and to about 0.03 electron. In our tests an imbalance of under 0.2 electron followed the gradient poorly."]}, "run_times": {"this_property": ["r²SCAN single point with electric field gradients (10 atoms, 8×8×8 k-mesh, spin-polarised): 96 s on 4 vCPUs (Intel Xeon).", "r²SCAN single point (10 atoms, 8×8×8 k-mesh, spin-polarised): 1.9 min on 4 vCPUs (Intel Xeon).", "Together these used 14 vCPU-minutes."]}}